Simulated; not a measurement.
{"formula": "Y2ZrGa2", "space_group": "P4/mbm", "property": "magnetic moments under pressure", "method": {"name": "r²SCAN, from cells of slightly less and more volume with the shape and atoms relaxed, at 0 K", "program": "dft", "known_error": "In our tests of r²SCAN on three strongly magnetic metals, the net moment's fall with pressure was within 12% of the measured one in two of them, but three times too small in YFe₂, and in 29 crystals whose d ln m/d ln V was 1 or more, another meta-GGA found no magnetic order in half, and typically differed by a factor of two in the rest."}, "caution": "The crystal's structure or ground state is in some doubt; see the notes after the results.", "structure": {"cell": {"a": 7.405, "c": 4.309}, "sites": [["Y", "4g", 0.1761, 0.6761, 0], ["Zr", "2b", 0, 0, 0.5], ["Ga", "4h", 0.3756, 0.8756, 0.5]], "relaxed_in": "r²SCAN", "starting_structure": "a calculated one from the Alexandria database"}, "values": {"log_moment_slope_with_log_volume": 2.39, "hydrostatic_bulk_modulus_GPa": 77.6}, "ground_state": {"method": "r²SCAN", "program": "dft", "energy_above_hull_meV_per_atom": 90, "magnetic_order": "antiferromagnetic"}, "notes_on_the_results": {"notes": ["With 2% less and more volume (steps of 0.02 in ln V), and the shape and atoms relaxed, in the same magnetic order, the pressure changes by +1.61 and −1.49 GPa, which is a bulk modulus of 77.6 GPa. Each 1% of volume changes a by 0.31% and c by 0.38%.", "The integral of the spin density's size, which is 0.25 μB per atom, changes by −4.60% when squeezed and by +4.97% when stretched, so d ln m/d ln V is 2.39.", "The remaining notes are on the crystal's structure and ground state.", "DFT often gives a metal weak moments that the real one lacks, so this one's may not be real."]}, "run_times": {"this_property": ["r²SCAN relaxation in a fixed cell, 5 runs (20 atoms, 192 k-points, spin-polarised): from 52 s (1 step) to 2.2 min (3 steps) on 16 vCPUs (Intel Xeon), summing to 8.0 min."]}}